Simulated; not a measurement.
{"formula": "CuTa2(P2O7)3", "space_group": "P2_1/c", "property": "Bader charges", "method": {"name": "r²SCAN+U (U = 3 eV on Cu), with Bader's analysis of the density", "program": "our DFT code", "known_error": "In our tests on over 100 crystals, our DFT code's and VASP's mean charges of an element differed by 0.01 e in the median, and by about 0.3 e at most, in perchlorates, where our DFT code's match a calculation with all the electrons."}, "notes": ["Sites are numbered by element in the order of the structure's list, and are given only where an element's atoms differ by 0.05 e or more.", "A Bader charge is not an oxidation state: in a salt it's usually smaller, and in an alloy it also counts how the atoms share the space.", "Our own script averages the atoms' charges, and gives any maximum of the density on a bond between two like atoms of a non-metal or metalloid to those atoms.", "The values leave out spin–orbit coupling.", "The remaining notes are on the crystal's structure and ground state.", "In our tests on ten oxides and oxychlorides of divalent Cu, the gap in r²SCAN with a U missed measured ones by 0.4 eV on average, and was from 1.0 too narrow to 0.4 too wide.", "r²SCAN+U can choose the wrong magnetic order, or give one to a crystal that really has none."], "caution": "The crystal's structure or ground state is in some doubt; see the notes after the results.", "values": {"mean_charges_e": {"Cu": 1.44, "Ta": 3.18, "P": 3.91, "O": -1.49}, "charges_of_unlike_sites_e": {"O1": -1.63, "O2": -1.44, "O3": -1.52, "O4": -1.49, "O5": -1.45, "O6": -1.45, "O7": -1.49, "O8": -1.46, "O9": -1.47, "O10": -1.6, "O11": -1.46}, "mean_basin_volumes_Å3": {"Cu": 8.8, "Ta": 8.9, "P": 2.8, "O": 16.2}}, "structure": {"cell": {"a": 6.536, "b": 7.831, "c": 16.704, "beta": 112.79}, "sites": [["Cu", "2a", 0, 0, 0], ["Ta", "4e", 0.2934, 0.0254, 0.3336], ["P", "4e", 0.1872, 0.6026, 0.3361], ["P", "4e", 0.2051, 0.1193, 0.519], ["P", "4e", 0.4374, 0.6039, 0.6648], ["O", "2c", 0, 0, 0.5], ["O", "4e", -0.0102, 0.0828, 0.258], ["O", "4e", 0.1514, 0.4912, 0.3998], ["O", "4e", 0.1638, 0.2106, 0.0476], ["O", "4e", 0.2051, 0.7043, 0.8562], ["O", "4e", 0.2468, 0.1146, 0.4343], ["O", "4e", 0.2658, 0.6306, 0.5769], ["O", "4e", 0.3454, 0.576, 0.7356], ["O", "4e", 0.3973, 0.027, 0.5897], ["O", "4e", 0.4161, 0.5632, 0.3257], ["O", "4e", 0.3956, 0.2467, 0.3073]], "relaxed_in": "r²SCAN+U (U = 3 eV on Cu)", "starting_structure": "a guess, made by putting other elements into another crystal's structure, and relaxing or resizing it with learned potentials"}, "ground_state": {"method": "r²SCAN+U", "program": "our DFT code", "energy_above_hull_meV_per_atom": 0, "magnetic_order": "ferromagnetic", "kind_of_order_is_decided_in_this_method": false}, "notes_on_the_results": {"notes": ["The basins leave out 3% of the cell, where the density is under 0.001 electrons per bohr³.", "The remaining notes are on the crystal's structure and ground state.", "The magnetic order is undecided, since the lowest states are too close to rank with confidence."]}, "run_times": {"this_property": ["Our DFT code, r²SCAN+U single point with Bader charges (60 atoms, 48 k-points, spin-polarised): 4.7 min on 16 vCPUs (Intel Xeon)."]}}